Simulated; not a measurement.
{"material": "amorphous SiO₂/largely crystalline HfO₂ with an oxide layer of 75% Sn and 25% Sc", "family": "dipole layers between amorphous silica and largely crystalline hafnia", "design": {"dopant": "Sc", "codopant": "Sn", "share": 75}, "added_cations_1e14_per_cm2": {"Sc": 1.81, "Sn": 5.44}, "method": "Learned potentials made this structure. NEP89 quenched the two films, and PET-MAD relaxed them, and then, with every mass set to 25 u, melted the middle of the stack at 5000 K, held it at 3200 K for 4.5 ps, cooled it to 1400 K in 9 ps and then to 100 K, and relaxed it. r²SCAN at 500 eV (PAW, Γ point, dipole correction) then relaxed it for up to 12 steps, towards 0.12 eV/Å. Atoms tagged 0 stayed where the potentials put them, and those tagged 2 moved as one body. The undoped stacks' and crystalline oxides' values were calculated beforehand in the DFT code, with the same PAW files. A threshold shift is the vacuum step of a blank, which is the same stack with a layer of HfO₂, less this stack's.", "check_against_measurements": "This method missed its check: for six elements, differences between mean shifts were 0.32 V off, where 0.25 was allowed and predicting no change gives 0.44. That supports a large change's direction, and not its size. The other quantities are unchecked. Measured with Sc alone, in other stacks: −0.05 V for a whole film of its oxide, with fixed charge taken out (Adachi et al., ECS Transactions 11(4), 157, 2007). No measured shift was compared for Sn.", "limits": "There is no silicon channel, gate metal or fixed charge, and the layer was put at the interface by hand. The potentials have no explicit long-range electrostatics. PET-MAD's energies favour large dipoles more than r²SCAN's do, so it probably exaggerates differences between layers. The slab's free faces can set its gap. The melt's height is fixed by an assumed volume for each oxide, which the added thickness mostly repeats.", "note": "This is one small glass. Its step scatters from glass to glass by 0.6 to 1.2 V, depending on the layer, so only the mean of many is a prediction. A state's shares are as the DFT code divides it among the atoms, and another division would give other shares.", "zero_of_the_shifts": "The blank only adds HfO₂ to HfO₂, which should shift nothing, yet its vacuum step lies 0.26 ± 0.05 V from that of the stack with no layer, for an unknown cause. So the zero of these shifts is unsure by about that much, and those from the blank were mostly more negative than the measured ones. This layer's mean shift is negative from the blank and positive from the stack with no layer, so the calculation doesn't show which way it moves a threshold.", "threshold_shift_of_all_cells_V": {"mean": -0.063, "standard_error": 0.071, "cells": 120, "mean_from_the_stack_with_no_layer": 0.221}, "r2SCAN": {"vacuum_step_hafnia_less_silica_eV": -1.143, "slab_gap_eV": 2.852, "highest_filled_state_shares": {"O": 0.95, "Si": 0.0, "Hf": 0.05, "Sc": 0.0, "Sn": 0.0}, "lowest_empty_state_shares": {"O": 0.58, "Si": 0.01, "Hf": 0.1, "Sc": 0.01, "Sn": 0.3}, "threshold_shift_V": 0.116, "largest_force_left_eV_per_angstrom": 0.071, "dopants": {"Sc": {"effective_coordination_number": 3.89, "oxygen_bond_angstrom": 2.025, "share_of_its_oxygens_on_Si": 0.56, "share_of_its_oxygens_on_Hf": 0.44}, "Sn": {"effective_coordination_number": 4.91, "oxygen_bond_angstrom": 2.025, "share_of_its_oxygens_on_Si": 0.3, "share_of_its_oxygens_on_Hf": 0.63}}, "Si_O_Si_bridges": 43, "oxygens_on_one_Si": 10, "O_O_bonds": 0}, "structure_from_the_learned_potentials": {"cell_angstrom": [10.5, 10.5, 29.0], "elements": "O Si O Si O O O O O O Si O Si O O O O Si O Si O O O Si O O Si O O O O Si Si Si O O Si O Si O O O O O O O Si Si Si O Si O Si Si O Si O O O O Si O Si Si O O O O O O Si O O Hf O O O O O O O Hf O O Hf O O Hf Hf Hf Hf O O O O O Hf O O O O O Hf O Hf Hf Hf O Hf O Hf Hf O O O Hf O Hf Hf O O O O Hf O O O O O O Hf O O Hf O O Hf O O Hf Hf O O O O Sc O Sn Sn O O O O Sn O O O O Sn O Sc O O Sn O O Sn", "tags": "10001100010110110101101110011001111100011100111000100111100001000000010011211212221112221112221121211221212112211211211221221222211222112112221111111111111111111111111", "positions_angstrom": [[1.577, 3.34, 10.051], [8.499, 0.38, 6.356], [6.005, 5.307, 7.948], [9.253, 5.872, 6.891], [3.326, 4.142, 11.96], [6.738, 3.943, 10.067], [2.183, 1.842, 8.136], [8.112, 10.235, 7.799], [0.698, 2.908, 6.216], [6.332, 9.148, 9.528], [9.8, 2.844, 7.063], [9.018, 5.132, 10.266], [1.056, 1.977, 9.296], [5.594, 0.103, 7.329], [1.849, 5.084, 14.089], [8.226, 10.236, 11.048], [1.512, 9.627, 7.805], [7.294, 8.929, 10.83], [10.091, 1.973, 8.4], [9.204, 6.672, 9.771], [3.556, 0.604, 11.804], [7.318, 10.379, 5.344], [6.77, 1.186, 9.48], [2.929, 4.201, 10.367], [5.989, 7.566, 14.737], [7.854, 5.862, 6.058], [1.434, 7.113, 6.041], [1.365, 9.779, 12.55], [5.973, 0.619, 15.011], [1.994, 0.681, 5.776], [9.397, 4.352, 7.429], [1.726, 6.999, 10.517], [1.932, 0.671, 11.89], [8.491, 5.57, 13.484], [8.603, 2.473, 10.969], [1.575, 0.507, 15.384], [5.011, 2.874, 6.141], [5.503, 6.865, 5.84], [4.252, 7.87, 5.848], [7.864, 7.001, 13.088], [0.169, 7.163, 10.198], [1.154, 0.835, 10.434], [9.069, 6.907, 8.154], [4.816, 9.271, 5.132], [8.117, 7.594, 10.528], [2.489, 5.708, 9.972], [8.072, 4.014, 10.976], [2.5, 8.381, 8.197], [2.096, 2.129, 6.532], [8.59, 2.023, 6.333], [6.31, 7.416, 13.15], [5.71, 4.23, 5.56], [5.738, 3.947, 8.824], [0.896, 6.311, 13.51], [10.047, 5.573, 13.06], [7.524, 1.236, 10.936], [7.818, 4.43, 12.541], [1.685, 7.072, 7.661], [0.053, 6.23, 5.923], [9.991, 10.393, 6.05], [1.025, 9.971, 6.275], [4.242, 3.913, 9.484], [6.66, 10.376, 8.511], [6.28, 5.552, 6.347], [3.852, 8.416, 7.315], [5.303, 1.534, 5.259], [3.381, 3.003, 6.107], [5.571, 2.79, 7.685], [1.128, 8.597, 5.446], [6.464, 1.356, 12.123], [5.718, 0.02, 5.706], [2.946, 6.941, 5.356], [0.752, 3.062, 16.098], [9.494, 9.399, 19.394], [6.407, 9.197, 22.048], [7.996, 5.212, 20.147], [5.759, 8.543, 19.504], [6.404, 3.95, 22.049], [3.622, 2.559, 15.658], [8.157, 3.624, 23.86], [8.157, 8.876, 23.861], [4.655, 5.064, 22.343], [3.044, 0.387, 17.919], [1.163, 10.397, 20.189], [2.433, 1.195, 19.673], [9.906, 9.198, 22.044], [1.163, 1.182, 23.807], [8.155, 10.313, 22.334], [4.2, 0.618, 16.061], [4.209, 9.289, 18.599], [0.975, 3.956, 17.851], [9.909, 1.224, 21.853], [4.657, 1.182, 23.807], [2.903, 3.951, 22.05], [7.098, 6.167, 17.843], [7.862, 10.008, 18.214], [4.657, 10.312, 22.335], [4.488, 0.288, 20.086], [1.154, 3.622, 23.868], [8.393, 7.748, 19.909], [4.414, 5.279, 15.024], [6.406, 6.474, 21.858], [2.905, 7.728, 23.439], [8.853, 1.4, 16.299], [2.905, 2.475, 23.435], [4.397, 4.186, 16.714], [9.906, 2.478, 23.435], [5.702, 0.756, 17.632], [1.073, 7.891, 17.577], [1.151, 8.875, 23.862], [1.156, 5.063, 22.342], [9.829, 6.21, 19.636], [8.189, 8.902, 15.636], [2.908, 1.228, 21.847], [8.281, 0.084, 20.39], [3.024, 5.877, 19.322], [4.652, 3.622, 23.863], [6.547, 6.812, 19.807], [4.253, 7.353, 15.804], [9.909, 3.947, 22.048], [8.149, 1.185, 23.805], [1.15, 5.15, 20.086], [1.162, 6.435, 23.811], [1.155, 10.314, 22.334], [1.519, 5.902, 17.642], [2.91, 6.478, 21.855], [2.904, 9.202, 22.053], [9.905, 6.474, 21.858], [8.158, 6.434, 23.813], [9.575, 4.485, 18.273], [6.597, 0.744, 19.526], [6.404, 1.225, 21.849], [4.657, 8.872, 23.861], [6.407, 7.726, 23.439], [0.913, 2.014, 18.529], [6.204, 3.694, 17.059], [9.906, 7.73, 23.437], [3.329, 7.504, 14.014], [8.32, 5.482, 15.114], [6.404, 2.477, 23.433], [8.158, 5.064, 22.34], [4.656, 6.431, 23.817], [3.77, 10.114, 14.389], [3.041, 3.874, 18.361], [9.656, 7.118, 17.518], [1.91, 2.903, 14.407], [0.112, 9.754, 17.664], [1.95, 9.17, 14.319], [3.677, 5.681, 13.145], [1.793, 6.77, 12.156], [5.361, 6.368, 12.378], [2.554, 8.235, 9.821], [2.853, 7.873, 18.901], [0.235, 1.053, 16.731], [1.517, 1.921, 12.869], [4.922, 9.014, 16.772], [6.302, 8.823, 12.212], [4.193, 6.106, 17.463], [8.081, 7.08, 16.277], [7.281, 2.511, 19.359], [5.126, 0.198, 12.891], [0.429, 7.881, 19.55], [0.605, 7.595, 14.44], [7.357, 0.075, 16.359], [4.835, 5.542, 20.104], [2.449, 8.421, 16.226], [7.61, 4.124, 18.354]]}, "structure_after_r2SCAN": {"cell_angstrom": [10.5, 10.5, 29.0], "elements": "O Si O Si O O O O O O Si O Si O O O O Si O Si O O O Si O O Si O O O O Si Si Si O O Si O Si O O O O O O O Si Si Si O Si O Si Si O Si O O O O Si O Si Si O O O O O O Si O O Hf O O O O O O O Hf O O Hf O O Hf Hf Hf Hf O O O O O Hf O O O O O Hf O Hf Hf Hf O Hf O Hf Hf O O O Hf O Hf Hf O O O O Hf O O O O O O Hf O O Hf O O Hf O O Hf Hf O O O O Sc O Sn Sn O O O O Sn O O O O Sn O Sc O O Sn O O Sn", "tags": "10001100010110110101101110011001111100011100111000100111100001000000010011211212221112221112221121211221212112211211211221221222211222112112221111111111111111111111111", "positions_angstrom": [[1.564, 3.314, 10.047], [8.499, 0.38, 6.356], [6.005, 5.307, 7.948], [9.253, 5.872, 6.891], [3.274, 4.137, 11.959], [6.751, 3.933, 10.052], [2.183, 1.842, 8.136], [8.112, 10.235, 7.799], [0.698, 2.908, 6.216], [6.327, 9.152, 9.523], [9.8, 2.844, 7.063], [9.036, 5.134, 10.244], [1.04, 1.965, 9.268], [5.594, 0.103, 7.329], [1.852, 5.138, 14.051], [8.255, 10.241, 11.01], [1.512, 9.627, 7.805], [7.32, 8.939, 10.797], [10.091, 1.973, 8.4], [9.212, 6.674, 9.76], [3.551, 0.565, 11.605], [7.318, 10.379, 5.344], [6.792, 1.196, 9.45], [2.909, 4.182, 10.351], [6.036, 7.531, 14.667], [7.854, 5.862, 6.058], [1.434, 7.113, 6.041], [1.372, 9.721, 12.399], [5.929, 0.676, 14.758], [1.994, 0.681, 5.776], [9.397, 4.352, 7.429], [1.723, 7.001, 10.491], [1.934, 0.617, 11.743], [8.494, 5.543, 13.424], [8.658, 2.47, 10.908], [1.553, 0.569, 15.167], [5.011, 2.874, 6.141], [5.503, 6.865, 5.84], [4.252, 7.87, 5.848], [7.865, 6.969, 12.992], [0.171, 7.18, 10.186], [1.11, 0.766, 10.328], [9.069, 6.907, 8.154], [4.816, 9.271, 5.132], [8.122, 7.597, 10.501], [2.466, 5.691, 9.963], [8.1, 3.998, 10.932], [2.5, 8.381, 8.197], [2.096, 2.129, 6.532], [8.59, 2.023, 6.333], [6.32, 7.407, 13.059], [5.71, 4.23, 5.56], [5.738, 3.947, 8.824], [0.884, 6.336, 13.48], [10.052, 5.588, 13.01], [7.569, 1.246, 10.888], [7.843, 4.389, 12.498], [1.685, 7.072, 7.661], [0.053, 6.23, 5.923], [9.991, 10.393, 6.05], [1.025, 9.971, 6.275], [4.245, 3.917, 9.5], [6.66, 10.376, 8.511], [6.28, 5.552, 6.347], [3.852, 8.416, 7.315], [5.303, 1.534, 5.259], [3.381, 3.003, 6.107], [5.571, 2.79, 7.685], [1.128, 8.597, 5.446], [6.494, 1.392, 12.048], [5.718, 0.02, 5.706], [2.946, 6.941, 5.356], [0.705, 3.137, 15.818], [9.418, 9.532, 19.127], [6.301, 9.351, 21.77], [7.881, 5.352, 19.878], [5.662, 8.712, 19.247], [6.298, 4.104, 21.772], [3.592, 2.626, 15.413], [8.051, 3.778, 23.583], [8.051, 9.029, 23.584], [4.549, 5.218, 22.065], [3.006, 0.532, 17.665], [1.102, 10.548, 19.906], [2.362, 1.373, 19.401], [9.8, 9.352, 21.767], [1.057, 1.336, 23.53], [8.049, 10.467, 22.057], [4.175, 0.706, 15.855], [4.05, 9.383, 18.398], [0.853, 4.047, 17.57], [9.803, 1.377, 21.576], [4.551, 1.336, 23.53], [2.797, 4.105, 21.772], [6.957, 6.315, 17.593], [7.804, 10.138, 17.932], [4.551, 10.466, 22.058], [4.389, 0.429, 19.822], [1.048, 3.776, 23.59], [8.296, 7.886, 19.629], [4.422, 5.333, 14.875], [6.3, 6.628, 21.581], [2.799, 7.882, 23.162], [8.831, 1.512, 15.984], [2.799, 2.629, 23.157], [4.309, 4.223, 16.529], [9.8, 2.631, 23.158], [5.674, 0.923, 17.339], [0.954, 7.954, 17.284], [1.046, 9.029, 23.584], [1.05, 5.216, 22.065], [9.725, 6.338, 19.373], [8.15, 9.019, 15.354], [2.802, 1.382, 21.57], [8.18, 0.204, 20.11], [2.91, 5.96, 19.099], [4.546, 3.776, 23.586], [6.439, 6.974, 19.543], [4.24, 7.415, 15.698], [9.803, 4.101, 21.771], [8.043, 1.339, 23.528], [1.031, 5.27, 19.832], [1.056, 6.588, 23.534], [1.049, 10.468, 22.057], [1.432, 5.977, 17.381], [2.804, 6.632, 21.578], [2.798, 9.356, 21.775], [9.8, 6.628, 21.58], [8.052, 6.588, 23.536], [9.473, 4.596, 18.007], [6.505, 0.862, 19.24], [6.298, 1.378, 21.572], [4.551, 9.026, 23.584], [6.301, 7.88, 23.162], [0.798, 2.11, 18.254], [6.13, 3.803, 16.832], [9.8, 7.884, 23.16], [3.367, 7.572, 13.892], [8.304, 5.506, 15.036], [6.298, 2.631, 23.155], [8.052, 5.218, 22.063], [4.55, 6.585, 23.54], [3.756, 10.162, 14.198], [2.916, 3.902, 18.155], [9.538, 7.214, 17.25], [1.914, 2.937, 14.174], [0.047, 9.848, 17.38], [1.959, 9.217, 14.184], [3.658, 5.732, 13.055], [1.79, 6.783, 12.128], [5.346, 6.396, 12.278], [2.573, 8.225, 9.816], [2.746, 7.939, 18.677], [0.188, 1.144, 16.464], [1.518, 1.883, 12.683], [4.887, 9.098, 16.614], [6.329, 8.831, 12.17], [4.082, 6.139, 17.274], [7.948, 7.207, 16.025], [7.195, 2.636, 19.106], [5.12, 0.218, 12.734], [0.334, 7.99, 19.252], [0.608, 7.626, 14.413], [7.343, 0.197, 16.078], [4.737, 5.666, 19.855], [2.462, 8.527, 16.079], [7.517, 4.26, 18.119]]}, "run_times": ["melt and quench of 2 cells with the learned potential PET-MAD, 64 runs (167 atoms): 2,119 to 5,516 s each on 4 vCPUs (AMD EPYC, Intel Xeon).", "r²SCAN relaxation, 127 runs (167 atoms): 116 to 1,240 s each on 16 vCPUs (AMD EPYC, Intel Xeon).", "HSE06 single point, 4 runs (167 atoms): 439 to 842 s each on 16 vCPUs (AMD EPYC, Intel Xeon)."]}